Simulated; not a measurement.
{"formula": "Pd2Ga", "space_group": "Pnma", "property": "relaxed structure and ground state", "method": {"name": "PBE0", "program": "dft", "in_general": "The crystal is relaxed with density functional theory in a plane-wave PAW code, using PBE0, a hybrid functional with a quarter of exact exchange, with spin. DFT starts from a learned potential's guess (PET-MAD or PET-OMat) where that lies near the starting structure, and from the starting structure too where the guess goes far. A few collinear magnetic orders are tried wherever a moment survives, and the relaxation keeps the starting symmetry unless such an order lowers it. All this is at 0 K, for perfectly ordered crystals, without zero-point energy, spin–orbit coupling, a Hubbard U or long-range dispersion forces. Here r²SCAN relaxes each crystal first and searches its magnetic orders. PBE0 then relaxes it again on a coarser k-mesh, and its energy is corrected to the usual mesh by the change that r²SCAN shows between the two. In HSE06, where we tested it, that leaves an error of about 2 meV per atom in an insulator, and up to 20 in a metal. Where both functionals give a crystal no moments and a gap of over 0.15 eV, and r²SCAN shows that the coarser mesh displaces its structure, that is corrected in the same way."}, "notes": ["PBE0 began from r²SCAN's result, and ran on a coarser k-mesh. Its energy is corrected to the usual mesh by the change that r²SCAN shows between the two, which in a metal leaves it uncertain by 5 to 20 meV per atom."], "structure": {"cell": {"a": 5.585, "b": 4.045, "c": 7.787}, "sites": [["Pd", "4c", 0.0433, 0.25, 0.2047], ["Pd", "4c", 0.1619, 0.25, 0.5658], ["Ga", "4c", 0.2086, 0.25, 0.8905]], "relaxed_in": "PBE0", "starting_structure": "a measured one from the Crystallography Open Database", "before_relaxation": {"space_group": "Pnma", "cell": {"a": 5.483, "b": 4.056, "c": 7.786}, "sites": [["Pd", "4c", 0.0429, 0.25, 0.2106], ["Pd", "4c", 0.1651, 0.25, 0.5666], ["Ga", "4c", 0.2016, 0.25, 0.8932]]}}, "values": {"volume_Å3_per_atom": 14.66, "density_g_per_cm3": 10.67, "formation_energy_eV_per_atom": -0.815, "band_gap_eV": 0.0, "magnetic_order": "none"}, "measured": ["Measured at 295 K: a = 5.483 Å, b = 4.056 Å and c = 7.786 Å (Kovnir et al., Zeitschrift für Kristallographie - New Crystal Structures 223, 7, 2008; COD 8102983). The relaxed volume is 1.6% larger. In the measured cell, the relaxed fractional coordinates put every atom within 0.05 Å of its measured place."], "notes_on_the_results": {"notes": ["Relaxed Pd₂Ga: space group Pnma, 12 atoms in the primitive cell, 14.66 Å³ per atom, 10.67 g/cm³", "Neighbours: Pd1 has 5 Ga (2 at 2.57, 1 at 2.62 and 2 at 2.85 Å) and 8 Pd at 2.82 to 3.00 Å. Pd2 has 5 Ga (1 at 2.54, 3 at 2.55 and 1 at 3.07 Å) and 8 Pd at 2.82 to 3.00 Å. Ga has 10 Pd at 2.54 to 3.07 Å. The shortest Ga–Ga distance is 3.53 Å.", "Formation energy: −0.815 eV per atom, from fcc Pd (space group Fm-3m, ferromagnetic in the lowest state that our search found in PBE0, unlike the real metal) and α-Ga (space group Cmce).", "Magnetism: no moments. No lower state with moments came from a search in r²SCAN, or from a start with high spins in PBE0.", "r²SCAN had relaxed the crystal to 14.60 Å³ per atom.", "Band gap (PBE0): none, so it is a metal."]}, "run_times": {"this_calculation": ["r²SCAN single point, 7 runs (12 atoms): from 7 s (90 k-points) to 19 s (490 k-points) on 4 vCPUs (AMD EPYC), summing to 87 s.", "r²SCAN relaxation, 2 runs (12 atoms, 5 steps): 16 s (210 k-points) and 22 s (490 k-points) on 16 vCPUs (Intel Xeon).", "PBE0 single point, 3 runs (12 atoms, 90 k-points): from 2.5 min to 5.2 min (spin-polarised) on 16 vCPUs, summing to 12 min.", "PBE0 relaxation (12 atoms, 90 k-points, 5 steps): 6.5 min on 16 vCPUs (Intel Xeon).", "Together these used 5.2 vCPU-hours."]}}